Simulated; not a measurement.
{"formula": "CaV4O10", "space_group": "Pmm2", "property": "surface energy and work function", "of": {"face": "(0 0 1)", "terminations": ["2 O, with 2 V at 1.61 Å beneath it as cut", "2 O, with Ca at 0.52 Å beneath it as cut"]}, "method": {"name": "r²SCAN on a slab", "program": "dft", "known_error": "In our r²SCAN tests on four faces of Fe and Ni, work functions were 0.25 to 1.0 eV too low, and Fe's mean surface energy matched measurement; other magnets' are untested."}, "notes": ["The slab was started in the crystal's magnetic order, and no other was tried at the face.", "The surface stress is rough: in our test on one face of a metal, it went from 0.8 to 1.9 N/m with the mesh and the thickness.", "The moments are sizes, for each element's outermost atoms, however deep those lie. Each is within a sphere whose radius is about 0.4 of its atom's shortest bond, so a change in that bond at the face changes the value by that alone.", "The cut breaks 9.9 Ca–O (2.49 Å) bonds per nm², for the two new faces together.", "The slab's two sides differ, so its energy and stress are their means, and any pair of numbers is in the order of the terminations.", "The slab's atoms weren't shaken in DFT, so any distortion that orders the orbitals at the face may have been missed. In our tests with a U on six faces whose ions have a choice of orbitals, shaking lowered two surface energies, by 12 and 23%.", "The slab is bare and stoichiometric. A learned potential (PET-OMat) chose its cut and starting positions, from which r²SCAN relaxed it, with its middle held. A reconstruction may have been missed, and no other thickness was tried.", "The remaining notes are on the crystal's structure and ground state.", "Without a U, r²SCAN can turn an insulating oxide or halide with moments into a metal.", "r²SCAN can give a metal moments that are too large, or that the real one lacks, and can choose the wrong order."], "caution": "Some of these results are doubtful; see the notes after them.", "structure": {"cell": {"a": 3.585, "b": 11.292, "c": 4.75}, "sites": [["Ca", "1a", 0, 0, 0], ["V", "2g", 0, 0.3487, 0.2234], ["V", "2h", 0.5, 0.1552, 0.4615], ["O", "1b", 0, 0.5, 0.3187], ["O", "1c", 0.5, 0, 0.3141], ["O", "2g", 0, 0.1726, 0.3316], ["O", "2g", 0, 0.3469, 0.8915], ["O", "2h", 0.5, 0.1274, 0.801], ["O", "2h", 0.5, 0.3192, 0.3416]], "relaxed_in": "r²SCAN", "starting_structure": "a calculated one from the Alexandria database", "slab": {"atoms": 90, "thickness_A": 14.3, "surface_cell": {"a": 3.59, "b": 22.58, "gamma": 90.0}}}, "values": {"mean_surface_energy_J_per_m2": 0.55, "work_function_eV": [6.59, 4.46], "mean_tensile_surface_stress_averaged_over_directions_N_per_m": 0.8, "outer_atoms_move_out_from_slab_middle_A": [{"O": -0.14}, {"O": {"least": -0.07, "greatest": 0.42}}], "moment_within_spheres_of_topmost_atoms_μB": [{"V": 0.23}, {"V": 0.4}], "their_moment_within_spheres_in_the_crystal_μB": [{"V": 0.54}, {"V": 0.19}]}, "ground_state": {"method": "r²SCAN", "program": "dft", "energy_above_hull_meV_per_atom": 41, "magnetic_order": "antiferromagnetic", "kind_of_order_is_decided_in_this_method": false}, "notes_on_the_results": {"notes": ["In r²SCAN+U (U = 1 eV on V) the crystal has a gap of 0.32 eV. Here it's relaxed and cut without the U, which our slabs keep only for closed shells, or for magnets with a clear gap. The slab's d or f electrons may still have settled in other orbitals than the crystal's, which isn't checked directly.", "The remaining notes are on the crystal's structure and ground state.", "Learned potentials relaxed some other structures of this formula and put them higher, and DFT didn't calculate them, so one may still be lower.", "The magnetic order is undecided, since the lowest states are too close to rank with confidence.", "The ground state's Fermi level lies about 0.7 eV above a gap of about 1.7 eV, with 4 electrons between them for every 30 atoms, and about 0.2 eV below a gap of about 0.4 eV, with 2 holes between them for every 30 atoms."]}, "run_times": {"this_property": ["The learned potential PET-OMat, first guess at the structure, which DFT may not use (30 atoms): 14 s on 4 vCPUs (AMD EPYC).", "The learned potential PET-OMat, screening and relaxations of candidate slabs, 4 runs: from 2.2 min (at most 96 atoms, 1 face) to 12 min (at most 172 atoms, 7 faces) on 16 vCPUs, summing to 26 min.", "r²SCAN relaxation in a fixed cell, 3 runs (spin-polarised, cell with vacuum): from 3.9 min (60 atoms, 44 k-points, 10 steps) to 11 min (90 atoms, 22 k-points, 7 steps) on 16 vCPUs (AMD EPYC), summing to 25 min.", "r²SCAN single point, 6 runs (spin-polarised): from 94 s (30 atoms, 672 k-points) to 7.6 min (90 atoms, 48 k-points, cell with vacuum) on 16 vCPUs (AMD EPYC), summing to 24 min.", "Together these used 20 vCPU-hours.", "These runs were for 3 cuts of its faces together."]}}